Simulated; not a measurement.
{"formula": "CaPdPtGe2", "space_group": "I-4m2", "property": "relaxed structure and formation energy", "method": {"name": "r²SCAN", "program": "our DFT code", "known_error": "On alloys and other crystals with few anions or none in our tests, it missed measured formation enthalpies by 0.05 eV per atom and volumes by 1.5% on average. Its competing phases and elements may have used any of our builds. Put on one zero, their energies agreed within 0.13 meV per atom in nine of ten, but about one magnetic run in fifty ended in another state."}, "notes": ["A learned potential took the relaxation's first steps, and DFT finished it. No distortion of lower symmetry was looked for, except any that an order of spins or orbitals brings, so the crystal may be unstable against one.", "The values with spin–orbit coupling rest on a further run, with no atom moved. All the others leave it out. In our tests on six compounds, our DFT code and VASP differed by 0.01 eV per atom on average in the coupling's effect on the formation energy.", "The hull is built from a list of measured and predicted phases of these elements, in the same method. Most of those were relaxed by a learned potential and then loosely by DFT, which in a few left the potential's cell as it was.", "In our tests the cohesive energies of 22 transition metals missed by 0.4 eV per atom on average, and a compound carries its elements' errors in proportion.", "The states at the Fermi level are averaged over about 0.1 eV.", "The formation energy is relative to fcc Ca, fcc Pd (ferromagnetic in r²SCAN, unlike the real metal; the moments lower that metal by about 10 meV per Pd atom), fcc Pt and diamond Ge."], "structure": {"cell": {"a": 4.309, "c": 10.138}, "sites": [["Ca", "2a", 0, 0, 0], ["Pd", "2c", 0, 0.5, 0.25], ["Pt", "2d", 0, 0.5, 0.75], ["Ge", "4e", 0, 0, 0.3754]], "relaxed_in": "r²SCAN", "before_relaxation": {"source": "a calculated one from the Alexandria database", "space_group": "I-4m2", "cell": {"a": 4.355, "c": 10.177}, "sites": [["Ca", "2a", 0, 0, 0], ["Pd", "2c", 0, 0.5, 0.25], ["Pt", "2d", 0, 0.5, 0.75], ["Ge", "4e", 0, 0, 0.3752]]}}, "values": {"formation_energy_eV_per_atom": -0.769, "energy_above_hull_meV_per_atom": 23, "cohesive_energy_eV_per_atom": 4.69, "band_gap_eV": 0.0, "states_at_fermi_level_per_eV_per_atom": 0.49, "unenhanced_sommerfeld_coefficient_mJ_per_K2_per_mol_of_atoms": 1.16, "density_g_per_cm3": 8.59, "volume_Å3_per_atom": 18.83, "magnetic_order": "none", "formation_energy_with_spin_orbit_eV_per_atom": -0.757, "band_gap_with_spin_orbit_eV": 0.0, "states_at_fermi_level_with_spin_orbit_per_eV_per_atom": 0.5, "dimensions_of_bonding": 3, "is_polar": false, "nearest_neighbours_Å": {"Pd–Ge": 2.5, "Pt–Ge": 2.5, "Ca–Ge": 3.3}, "neighbours": {"Ca": "8 Ge at 3.30 Å, 4 Pd at 3.33 Å and 4 Pt at 3.33 Å [2 more Ge at 3.81 Å]", "Pd": "4 Ge at 2.50 Å, 4 Pt at 3.05 Å and 4 Ca at 3.33 Å", "Pt": "4 Ge at 2.50 Å, 4 Pd at 3.05 Å and 4 Ca at 3.33 Å", "Ge": "2 Pd at 2.50 Å, 2 Pt at 2.50 Å, 1 Ge at 2.53 Å and 4 Ca at 3.30 Å [1 more Ca at 3.81 Å]"}, "lowest_mixture_of_other_formulas": [{"formula": "Ca2PdPt3Ge4", "space_group": "P-4m2", "share_of_atoms": 0.667, "formation_energy_eV_per_atom": -0.821, "structure_is_from": "Alexandria"}, {"formula": "CaPd2Ge2", "space_group": "I4/mmm", "share_of_atoms": 0.333, "formation_energy_eV_per_atom": -0.729, "structure_is_from": "the Materials Project"}], "energy_above_that_mixture_meV_per_atom": 21}, "notes_on_the_results": {"notes": ["The crystal lies 23 meV per atom above another structure of this formula, one built by analogy with a form of CePdPtGe₂, in space group P4/nmm. That structure has a formation energy of −0.792 eV per atom and 18.8 Å³ per atom, and is listed with 10 atoms in its primitive cell. On its own mesh of k-points, that structure's gap is zero in r²SCAN.", "No lower state came from starting with parallel or opposed spins."]}, "run_times": {"relaxation_and_ground_state": ["The learned potential PET-MAD, first guess at the structure, which DFT may not use (5 atoms): 9 s on 4 vCPUs (Intel Xeon).", "Our DFT code, r²SCAN single point, 11 runs: from 9 s (5 atoms, 400 k-points, light settings) to 74 s (10 atoms, 216 k-points, spin-polarised, light settings) on 4 vCPUs, summing to 4.1 min.", "Our DFT code, r²SCAN single point (10 atoms, 256 k-points, spin-polarised, light settings): 35 s on 16 vCPUs (Intel Xeon).", "Our DFT code, r²SCAN relaxation, 2 runs (5 atoms): 15 s (400 k-points, 5 steps) and 39 s (972 k-points, 6 steps) on 4 vCPUs (Intel Xeon).", "Our DFT code, r²SCAN single point with band energies (5 atoms, 512 k-points, bands at 199 k-points): 21 s on 4 vCPUs (AMD EPYC).", "Our DFT code, r²SCAN single point with density of states (5 atoms, 243 k-points, 1,944-point k-mesh for the density of states): 31 s on 4 vCPUs (Intel Xeon).", "Our DFT code, r²SCAN+SOC single point with density of states (5 atoms, 243 k-points, 1,944-point k-mesh for the density of states): 21 s on 16 vCPUs (Intel Xeon).", "Together these used 39 vCPU-minutes."]}}